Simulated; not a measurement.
{"formula": "BaPtO3", "space_group": "C2/m", "property": "electric field gradients and quadrupole couplings", "method": {"name": "r²SCAN", "program": "dft", "known_error": "In our tests on 74 crystals, 83 quadrupole couplings of various elements lay typically 10% from the measured ones, and within 25% four times in five, though small ones can be far off."}, "notes": ["The gradients are for atoms at rest. Vzz is the tensor's principal value of largest size. A coupling is the size of eQVzz/h, for the isotope's tabulated quadrupole moment Q (Stone, IAEA, INDC(NDS)-0833, 2021). A site's number counts its element's sites in the structure's order.", "Spin–orbit coupling is left out, which can move the gradients at and beside Pt. In our tests it moved some heavy elements' by next to nothing, and Bi's in Bi₂Se₃ by over half.", "The remaining notes are on the crystal's structure and ground state.", "In our tests on compounds of Rh, Ir, Pd, Pt or Au with oxygen or a halogen, the gap in r²SCAN was typically 30 to 50% narrower than HSE06's, which may itself be too wide.", "With spin–orbit coupling a gap in r²SCAN is usually too narrow, so it needn't be nearer the real one than the gap without."], "caution": "Some of these results are doubtful; see the notes after them.", "structure": {"cell": {"a": 10.056, "b": 5.668, "c": 5.547, "beta": 103.01}, "sites": [["Ba", "4i", 0.3301, 0, 0.2693], ["Pt", "2a", 0, 0, 0], ["Pt", "2c", 0, 0, 0.5], ["O", "4i", 0.1521, 0, 0.8133], ["O", "8j", 0.0766, 0.227, 0.2836]], "relaxed_in": "r²SCAN", "starting_structure": "a calculated one from the Open Quantum Materials Database"}, "values": {"sites": {"Ba": {"Vzz_1e21_V_per_m2": 9.24, "asymmetry": 0.09, "isotope": "137Ba", "quadrupole_coupling_size_MHz": 52.7, "highest_NQR_line_MHz": 26.4}, "Pt1": {"Vzz_1e21_V_per_m2": null}, "Pt2": {"Vzz_1e21_V_per_m2": null}, "O1": {"Vzz_1e21_V_per_m2": -13.0, "asymmetry": 0.28, "Vzz_axis": "along b", "isotope": "17O", "quadrupole_coupling_size_MHz": 8.07, "highest_NQR_line_MHz": 2.38}, "O2": {"Vzz_1e21_V_per_m2": -13.5, "asymmetry": 0.29, "Vzz_axis": "at 90° to its shortest bond (to Pt)", "isotope": "17O", "quadrupole_coupling_size_MHz": 8.37, "highest_NQR_line_MHz": 2.47}}}, "ground_state": {"method": "r²SCAN", "program": "dft", "energy_above_hull_meV_per_atom": 24, "magnetic_order": "none"}, "notes_on_the_results": {"notes": ["In 10²¹ V/m², Vzz comes out as +6.58 (asymmetry 0.07) at Pt1 and +8.12 (asymmetry 0.22) at Pt2. That isn't given as a value, since it's what is left of large parts that cancel, on which our codes have disagreed.", "By Löwdin's projections, O1's p orbital along the axis of Vzz holds 1.83 electrons, and the two across it 1.53 each on average; O2's p orbital along the axis of Vzz holds 1.84 electrons, and the two across it 1.53 each on average. These counts move charge from anions to cations, so they compare only between sites with like neighbours, and to about 0.03 electron. In our tests such counts followed large changes of a gradient, but not always those of about 10%.", "The remaining notes are on the crystal's structure and ground state.", "The crystal lies 24 meV per atom above another structure of this formula, one built by analogy with a form of BaMnO₃, in space group P6_3cm."]}, "run_times": {"this_property": ["r²SCAN single point with electric field gradients (10 atoms, 300 k-points): 15 s on 4 vCPUs (AMD EPYC).", "r²SCAN single point (10 atoms, 300 k-points): 23 s on 4 vCPUs (AMD EPYC).", "Together these used 2.5 vCPU-minutes."]}}